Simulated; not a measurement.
{"title": "A matched pair for the selective deposition of Mo: Mo(CO)₆, with SiMe₂(nOct)(NMe₂) as the inhibitor, on Mo(110) and on SiO₂", "precursor": "Mo(CO)₆ [hexacarbonylmolybdenum]", "inhibitor": "SiMe₂(nOct)(NMe₂) [(dimethylamino)dimethyl(octyl)silane]", "co-reactant": "H₂ [hydrogen]", "series": ["Selective deposition: Mo(CO)₆ [hexacarbonylmolybdenum], after each inhibitor, on two surfaces. The first is bare Mo(110), and the second is amorphous SiO₂ with 4.1 OH per nm²"], "method": "Plane-wave PAW DFT, on periodic slabs. Learned potentials quenched any glass and proposed the poses and paths, and r²SCAN+rVV10 refined the lowest, so it gives the structures, bond lengths and charges. The other functionals' energies are single points on those structures, with hybrids only where the slab has a gap. A lower pose or path may exist, and only a few sorts of first reaction were searched. On a layer those were up to three sorts at what is left of the surface, and one attack on the inhibitor.", "known_errors": "Such calculations failed our test of whether they predict a measured selectivity. A kinetic rule, which we fixed beforehand, turned their energies into a call of growth on one surface, on the other, or with no selectivity. It was right for 22 of 50 published cases (44%), where always saying “no selectivity” is right for 25. Of the 25 selective cases it got 6 and had 3 backwards, and it called 9 of the other 25 selective. Where all the functionals agreed it was right for 19 of 38. On 24 further cases it got 11, as does that same guess. This tests the slabs, the energies and that rule together, and says nothing of any one energy's accuracy. The simpler comparisons of rates that are given here weren't tested themselves, and neither they nor the methods' agreement should be read as a forecast of whether or where a film grows. Each surface is one small, ideal patch, which is taken to stay as it is. A rate is that of the most reactive site that was found, however scarce, so a face with few such sites can seem as reactive as one with many. Steps, grain boundaries, dirt, later reactions, the precursor's decomposition in the gas and the growth of nuclei are left out, so a ratio of first steps' rates isn't a film's selectivity. This method's transition states missed our check against measurements: r²SCAN+rVV10 put 18 of 19, mostly of small molecules on silicon and metals, lower against the gas than experiments do, and was off by 0.38 eV on average (76% of their mean size, or 3.7 decades in a rate at 250 °C), and rev-vdW-DF2 by 0.30 eV (59%). A second check judged r²SCAN+rVV10's mean errors by pass marks that we fixed beforehand. Its measurements are mostly of small molecules, and its desorptions mostly of weakly bound ones, near 200 K. The 55 free-energy barriers to desorption from metals were 22% off, mostly too high, which passes, but is no better than guessing one value for all (rev-vdW-DF2 was 30% off, mostly too low, and misses). Without Au and Ag r²SCAN+rVV10's error is 32%, which would miss. The 31 on bare oxides and graphite were 18% off, which passes (rev-vdW-DF2 was 29% off, and misses). The 20 prefactors of desorption were 1.5 decades off, mostly too high, which only just passes, but is no better than guessing one value for all. The 16 free-energy barriers to a first reaction on metals were 26% off, mostly too low, which misses (rev-vdW-DF2 was 26% off, mostly too low, and misses). The 14 free-energy barriers to a layer's decomposition on metals were 51% off, mostly too high, which misses, and is no better than guessing one value for all (rev-vdW-DF2 was 50% off, and misses). The worst was four times too high, in a perfect layer that left its fragments no free site, and 3 more layers gave no value. The 10 chances that a precursor reacts at a collision were 4.2 decades off, too high in 8, which misses, and is no better than guessing one value for all (rev-vdW-DF2 was 4.0 decades off, too high in 8, and misses). About half of those references are our estimates from the dose that saturates a face, whereas the calculation is for its best site. The 12 chances that H₂ or CH₄ reacts at a collision with a metal were 1.6 decades off, too high in 12, which passes (rev-vdW-DF2 was 1.0 decades off, too high in 10, and passes). The 43 full layers' densities were 27% off, which misses. On metals the outcome was right for 42 of 43 molecules that react on heating, and 18 of 27 that leave whole, which misses. Another 5 of its slowest cases hadn't ended. No rate was checked for a precursor of Mo, Ru or Hf, on a native oxide, or for any precursor on a layer. The SiO₂ slab isn't in its lowest form. The values here count from the slab as it was prepared, unless they say otherwise.", "definitions": "Energies are electronic ones, in eV, with no zero-point term. A binding energy, a top and a reaction energy count from the surface and the molecule apart, and are negative where they lie lower. A reaction's top is its highest saddle, or what stands in for one, and its products may lie higher still. Its barrier is that top above the whole molecule's bound state, as it's given. No barrier was searched between that state and the gas or a path's start, so the desorption barrier is taken as the binding's size. A reaction's values are those of the site where its path was followed, and its product may lie lower at another. A table of the fastest reaction's rates takes each method's own fastest at each temperature. But on a layer each reaction's way in from the gas was followed too, and gives the top where it's the harder step. A layer's loss counts from the intact layer, with any co-reactant apart. It's that of one of the better-held molecules, so a weaker one may go sooner, and the last ones later. A method that has no value for it is given r²SCAN+rVV10's in the fates. Those and the uptakes are a freshly dosed layer's, before any co-reactant. A star marks what is bound to the surface, and ·H a molecule or ligand that has taken up a hydrogen.", "rates": {"about": "Rates are by transition-state theory, from each named method's energies on r²SCAN+rVV10's structures, with a value for each temperature. The spread is the range of the methods' logarithms. rev-vdW-DF2 and optB88-vdW are close kin, so their agreement shows little. Gases are ideal, with their translation, rigid rotation, symmetry number and spin. Calculated vibrations are r²SCAN+rVV10's harmonic ones, of the whole molecule and of the surface's light atoms that it engages. A small imaginary one counts as real, and any under 50 cm⁻¹ is raised to that. Estimated vibrations come from a rule of ours, which turns a gas's rigid motions into soft vibrations and is fitted to calculated ones, so their prefactors are only typical ones. On 919 calculated states, most of them outside that fit, it misses the free energy's thermal part by 12% on average (about 13-fold in a rate at 280 °C), and by far more with bulky ligands, so it's shifted to match a like calculated state where there is one. For a bulky precursor that is bonded or reacting on an insulator's layer, that shift instead comes from fits of ours to how tightly its structure is held, made on about 4,000 calculated states. With each face left out in turn, they miss those states' thermal part by 5% on average (about threefold in a rate at 250 °C). They're less sure in the most crowded states, and at a top that is no saddle. On a conductor's layer the same fits are used, and are less sure, since they were made on insulators. They're corrected there by half of their mean miss on the clean face, for that precursor or else for others. Every site is taken to cover 0.2 nm², to match the calculated one, to ignore its neighbours and to trap each molecule that strikes it while it's empty. Desorption follows from that by detailed balance. “At once” marks a constant over kT/h, about 10¹³ s⁻¹, where this theory fails and no spread is given. A reaction's rate is how fast an unreacted site is converted for good, if that were its only reaction. A product can fall back until its by-product leaves, or until a further step uses it up, which is assumed to take a second. Only the time that a site spends unreacted is counted, so a rate can exceed that step's. A layer's group that leaves as a molecule counts as lost only once it's in the gas. An H atom that splits off an arriving molecule on a metal is assumed not to return. The rate includes the wait for a molecule, so it can't exceed the collisions, and methods that all reach that limit may still differ on the barrier. Tunnelling, other conformers and a weakly bound molecule's free gliding are left out, so the spread isn't the whole error. These are single steps on an ideal face, and not rates of growth.", "celsius": [150, 250, 350], "pressures_Pa": {"precursor": 10, "inhibitor": 100, "co-reactant": 100}}, "surfaces": {"Mo(110)": {"is": "bare Mo(110)", "work_function_eV": {"r²SCAN+rVV10": 4.74}}, "SiO₂": {"is": "amorphous SiO₂ with 4.1 OH per nm²", "note": "This is one patch of 1.5 nm² of one glass, whose sites differ from each other and from other patches'. It has strained small rings, and hollows about 5 Å deep.", "slab's_band_edges_from_the_vacuum_eV": {"r²SCAN+rVV10": {"highest_filled": -8.15, "lowest_empty": -1.93}, "HSE06-D3(BJ)": {"highest_filled": -9.09, "lowest_empty": -1.75}}}}, "precursor_on_the_clean_surfaces": {"Mo(110)": {"cell": "1.12 nm², 64 atoms before the gas, 3×3 k-points and 540 eV", "doubts": ["Some of these results are doubtful; see the notes after them."], "whole_molecule": {"held_by": "9 bonds between its C and the face's Mo, 4 bonds between its Mo and the face's Mo and 5 bonds between its O and the face's Mo", "shortest_distances_Å": {"its C to the face's Mo": 2.02, "its Mo to the face's Mo": 2.69, "its O to the face's Mo": 2.12}, "its_most_stretched_bond": "Mo–C, by 22%", "bader_charge_of_the_bound_molecule_e": -3.18, "binding_energy_eV": {"r²SCAN+rVV10": -5.35, "rev-vdW-DF2": -4.77, "optB88-vdW": -4.51, "spread": "0.84 eV (16%)"}, "vibrations": "calculated", "desorption": {"log10_prefactor_per_second_at_250_C": 20.0, "log10_rate_constant_per_second": {"r²SCAN+rVV10": [-44.3, -32.0, -23.7], "rev-vdW-DF2": [-37.4, -26.4, -19.0], "optB88-vdW": [-34.3, -23.9, -16.9], "spread": [10.0, 8.1, 6.8]}}}, "fastest_reaction_by_r²SCAN+rVV10_at_250_C": {"equation": "Mo(CO)₆ → Mo(CO)₅* + CO*", "doubts": ["Some of these results are doubtful; see the notes after them."], "sort": "scission of its Mo–CO bond", "lengths_at_its_top_Å": {"Mo–C, parting": 2.7}, "bader_charge_of_the_gas's_atoms_at_its_end_e": -3.06, "reaction_energy_eV": {"r²SCAN+rVV10": -5.92, "rev-vdW-DF2": -5.3, "optB88-vdW": -5.03, "spread": "0.89 eV (15%)"}, "vibrations": "calculated", "log10_prefactor_per_second_at_250_C": 12.5, "notes_on_the_results": {"doubts": ["One of its bonds parts where no saddle was located, so its saddle is that of another stage.", "Its reaction energy is that of a lower form of the product, to which no way was calculated."]}}, "notes_on_the_results": {"doubts": ["The bound molecule has a bond far longer than in the gas (Mo–C, by 22%), so it's only loosely called whole."]}}, "SiO₂": {"cell": "1.45 nm², 101 atoms before the gas, 1×1 k-points and 540 eV", "whole_molecule": {"held_by": "2 hydrogen bonds between its O and the face's H", "shortest_distances_Å": {"its O to the face's H": 1.9}, "bader_charge_of_the_bound_molecule_e": 0.0, "binding_energy_eV": {"r²SCAN+rVV10": -0.76, "rev-vdW-DF2": -0.64, "optB88-vdW": -0.95, "HSE06-D3(BJ)": -0.89, "ωB97M-V": -0.78, "spread": "0.31 eV (41%)"}, "vibrations": "calculated", "desorption": {"log10_prefactor_per_second_at_250_C": 17.6, "log10_rate_constant_per_second": {"r²SCAN+rVV10": [9.9, 11.4, 12.3], "rev-vdW-DF2": [11.3, 12.5, "at once"], "optB88-vdW": [7.5, 9.5, 10.8], "HSE06-D3(BJ)": [8.3, 10.1, 11.3], "ωB97M-V": [9.6, 11.1, 12.2], "spread": [3.8, 3.0, null]}}}, "fastest_reaction_by_r²SCAN+rVV10_at_250_C": {"equation": "Mo(CO)₆ → Mo(CO)₅* + CO", "sort": "loss of its CO to the gas", "lengths_at_its_top_Å": {"Mo–C, parting": 3.02, "Mo–O, forming": 2.88}, "reaction_energy_with_the_by_product_in_the_gas_eV": {"r²SCAN+rVV10": 0.25, "rev-vdW-DF2": 0.41, "optB88-vdW": 0.06, "HSE06-D3(BJ)": 0.16, "ωB97M-V": 0.05, "spread": "0.36 eV (144%)"}, "desorption_barrier_of_the_by_product_eV": {"r²SCAN+rVV10": 0.11, "rev-vdW-DF2": 0.09, "optB88-vdW": 0.14, "HSE06-D3(BJ)": 0.12, "ωB97M-V": 0.11, "spread": "0.05 eV (45%)"}, "vibrations": "calculated", "log10_prefactor_per_second_at_250_C": 13.3}}}, "inhibitor_on_the_clean_surfaces": {"Mo(110)": {"doubts": ["Some of these results are doubtful; see the notes after them."], "whole_molecule": {"held_by": "1 bond between its N and the face's Mo", "shortest_distances_Å": {"its N to the face's Mo": 2.42}, "its_most_stretched_bond": "Si–N, by 5%", "bader_charge_of_the_bound_molecule_e": -0.24, "binding_energy_eV": {"r²SCAN+rVV10": -2.14, "rev-vdW-DF2": -1.81, "optB88-vdW": -2.0, "spread": "0.33 eV (15%)"}, "vibrations": "calculated", "desorption": {"log10_prefactor_per_second_at_250_C": 21.0, "log10_rate_constant_per_second": {"r²SCAN+rVV10": [-5.0, 0.0, 3.4], "rev-vdW-DF2": [-1.0, 3.2, 6.0], "optB88-vdW": [-3.3, 1.4, 4.5], "spread": [4.0, 3.2, 2.6]}}}, "fastest_reaction_by_r²SCAN+rVV10_at_250_C": {"equation": "SiMe₂(nOct)(NMe₂) → C₁₂H₂₈NSi* + H*, by C–H scission", "doubts": ["Some of these results are doubtful; see the notes after them."], "sort": "scission of one of its C–H bonds", "lengths_at_its_top_Å": {"C–H, parting": 1.49}, "bader_charge_of_the_gas's_atoms_at_its_end_e": -1.18, "reaction_energy_eV": {"r²SCAN+rVV10": -2.93, "rev-vdW-DF2": -2.51, "optB88-vdW": -2.58, "spread": "0.42 eV (14%)"}, "vibrations": "calculated", "log10_prefactor_per_second_at_250_C": 12.5, "notes_on_the_results": {"doubts": ["On its path the molecule comes near its periodic image, so the values include that contact.", "Its reaction energy is that of a lower form of the product, to which no way was calculated."]}}, "other_reactions": [{"equation": "SiMe₂(nOct)(NMe₂) → SiMe₂(nOct)* + NMe₂*", "no_result": "DFT followed it, but its top, its product or its rate was unsound, so its values are left out. As calculated it wasn't clearly faster than those that are given, though it might be."}], "notes_on_the_results": {"doubts": ["The bound molecule comes within 2.5 Å of its periodic image, so its energy includes that contact."]}}, "SiO₂": {"cell": "2.90 nm², 202 atoms before the gas, 1×1 k-points and 540 eV", "doubts": ["Some of these results are doubtful; see the notes after them."], "whole_molecule": {"held_by": "1 hydrogen bond between its N and the face's H", "shortest_distances_Å": {"its N to the face's H": 1.51}, "its_most_stretched_bond": "Si–N, by 4%", "bader_charge_of_the_bound_molecule_e": 0.14, "binding_energy_eV": {"r²SCAN+rVV10": -1.35, "rev-vdW-DF2": -1.29, "optB88-vdW": -1.67, "HSE06-D3(BJ)": -1.47, "ωB97M-V": -1.33, "spread": "0.38 eV (28%)"}, "vibrations": "calculated", "desorption": {"log10_prefactor_per_second_at_250_C": 20.0, "log10_rate_constant_per_second": {"r²SCAN+rVV10": [4.8, 7.7, 9.7], "rev-vdW-DF2": [5.5, 8.3, 10.1], "optB88-vdW": [1.0, 4.6, 7.1], "HSE06-D3(BJ)": [3.3, 6.5, 8.7], "ωB97M-V": [5.0, 7.9, 9.8], "spread": [4.5, 3.7, 3.0]}}}, "fastest_reaction_by_r²SCAN+rVV10_at_250_C": {"equation": "O–H* + SiMe₂(nOct)(NMe₂) → O–SiMe₂(nOct)* + HNMe₂", "doubts": ["Its top is the highest structure on the lowest way through all that DFT's search calculated, and may be no true saddle.", "Some of these results are doubtful; see the notes after them."], "sort": "exchange of its NMe₂ with the face's O–H", "lengths_at_its_top_Å": {"O–H, parting": 1.89, "H–N, forming": 1.03, "Si–O, forming": 2.22}, "reaction_energy_with_the_by_product_in_the_gas_eV": {"r²SCAN+rVV10": -1.1, "rev-vdW-DF2": -1.0, "optB88-vdW": -1.26, "HSE06-D3(BJ)": -1.2, "ωB97M-V": -1.14, "spread": "0.26 eV (24%)"}, "the_same_with_the_product_settled_to_a_lower_form_which_the_rates_do_not_use_eV": {"r²SCAN+rVV10": -1.21, "rev-vdW-DF2": -1.09, "optB88-vdW": -1.4, "HSE06-D3(BJ)": -1.31, "ωB97M-V": -1.27, "spread": "0.31 eV (26%)"}, "desorption_barrier_of_the_by_product_eV": {"r²SCAN+rVV10": 0.51, "rev-vdW-DF2": 0.46, "optB88-vdW": 0.67, "HSE06-D3(BJ)": 0.49, "ωB97M-V": 0.55, "spread": "0.21 eV (41%)"}, "vibrations": "calculated", "log10_prefactor_per_second_at_250_C": 11.6, "notes_on_the_results": {"doubts": ["An approximate top stands in for its transition state, so its rate is rough."]}}, "notes_on_the_results": {"doubts": ["The bound molecule comes within 2.9 Å of its periodic image, so its energy includes that contact."]}}}, "inhibitor_layers": {"Mo(110)": {"form": "a layer of SiC₁₂H₂₈N from SiMe₂(nOct)(NMe₂), held by C–Mo and N–Mo bonds (SiMe₂(nOct)(NMe₂) → SiC₁₂H₂₈N* + ½ H₂)", "molecules_in_the_cell": 4, "molecules_per_nm2": 2.6, "height_Å": 10.4, "bonds_to_the_face": {"C–Mo": {"for_each_molecule": 3.0, "mean_Å": 2.4}, "Si–Mo": {"for_each_molecule": 0.5, "mean_Å": 3.15}, "N–Mo": {"for_each_molecule": 0.5, "mean_Å": 2.42}}, "share_of_the_face_hidden_from_above": 1.0, "widest_opening_from_above_Å": 0.0, "widest_opening_with_one_missing_Å": 1.0, "energy_of_adding_the_first_eV": {"r²SCAN+rVV10": -2.34, "rev-vdW-DF2": -2.08, "optB88-vdW": -2.17, "spread": "0.26 eV (11%)"}, "loss_by_heat": {"equation": "C₁₂H₂₈NSi* → CH₂* + C₁₁H₂₆NSi*", "doubts": ["Only the scission of one of each molecule's Si–C bonds was searched. Its other bonds may part far sooner.", "Some of these results are doubtful; see the notes after them."], "reaction_energy_eV": {"r²SCAN+rVV10": 0.23, "rev-vdW-DF2": 0.27, "optB88-vdW": 0.38, "spread": "0.15 eV (65%)"}, "vibrations": "estimated", "log10_rate_of_crossing_its_top_per_molecule_per_second": {"r²SCAN+rVV10": [2.4, 4.5, 6.0], "rev-vdW-DF2": [3.2, 5.2, 6.5], "optB88-vdW": [2.6, 4.6, 6.1], "spread": [0.8, 0.7, 0.5]}, "notes_on_the_results": {"doubts": ["By r²SCAN+rVV10 at 250 °C its product mostly falls back, so its rate of crossing is an upper limit on its decomposing by this path.", "Its top has no imaginary vibration among the atoms that were moved, so it's very flat, or needs more of the face to move.", "In C₁₂H₂₈NSi* → CH₂* + C₁₁H₂₆NSi* nothing was followed to the gas. Its products lie where the path ended, which may be far above their lowest places. So the molecule may decompose nearly as fast as it crosses that top."]}}, "loss_by_H₂": {"equation": "C₁₂H₂₈NSi* + H₂ → SiMe₂(nOct)(NMe₂) + H*", "doubts": ["Some of these results are doubtful; see the notes after them."], "reaction_energy_with_the_by_product_in_the_gas_eV": {"r²SCAN+rVV10": 0.53, "rev-vdW-DF2": 0.42, "optB88-vdW": 0.94, "spread": "0.52 eV (98%)"}, "vibrations": "calculated", "log10_rate_per_molecule_per_second": {"r²SCAN+rVV10": [-8.1, -5.8, -4.3], "rev-vdW-DF2": [-8.0, -5.8, -4.3], "optB88-vdW": [-7.8, -5.7, -4.2], "spread": [0.3, 0.1, 0.1]}, "notes_on_the_results": {"doubts": ["Its saddle is very loose, or another motion's.", "The layer is crowded, in that its weakest molecule gains 1.4 eV less than a lone one in r²SCAN+rVV10. Any one molecule's loss can relieve that, so a fast loss may only thin the layer."]}}}, "SiO₂": {"form": "a layer of SiC₁₀H₂₃ from SiMe₂(nOct)(NMe₂), held by Si–O bonds, in place of some of the face's H (SiMe₂(nOct)(NMe₂) + H* → SiC₁₀H₂₃* + C₂H₇N)", "molecules_in_the_cell": 4, "molecules_per_nm2": 2.8, "height_Å": 10.0, "bonds_to_the_face": {"Si–O": {"for_each_molecule": 1.0, "mean_Å": 1.67}}, "share_of_the_face_hidden_from_above": 0.99, "widest_opening_from_above_Å": 0.6, "widest_opening_with_one_missing_Å": 3.1, "face's_protons_left_in_the_cell": {"O–H": 2}, "energy_of_adding_the_first_eV": {"r²SCAN+rVV10": -1.47, "rev-vdW-DF2": -1.38, "optB88-vdW": -1.76, "HSE06-D3(BJ)": -1.64, "ωB97M-V": -1.55, "spread": "0.38 eV (26%)"}, "loss_by_heat": {"equation": "C₁₀H₂₃OSi* + H* → C₁₀H₂₄OSi", "doubts": ["Some of these results are doubtful; see the notes after them."], "reaction_energy_with_the_by_product_in_the_gas_eV": {"r²SCAN+rVV10": 3.26, "rev-vdW-DF2": 3.15, "optB88-vdW": 3.68, "HSE06-D3(BJ)": 3.35, "ωB97M-V": 3.38, "spread": "0.53 eV (16%)"}, "vibrations": "calculated", "log10_rate_per_molecule_per_second": {"r²SCAN+rVV10": [-17.4, -10.2, -5.4], "rev-vdW-DF2": [-16.1, -9.2, -4.6], "optB88-vdW": [-22.4, -14.2, -8.7], "HSE06-D3(BJ)": [-18.4, -11.0, -6.1], "ωB97M-V": [-18.9, -11.4, -6.3], "spread": [6.3, 5.0, 4.1]}, "notes_on_the_results": {"doubts": ["Its saddle is that of one stage of the reaction, and wasn't joined to the reactants and the product, so a higher one may lie on the way.", "The step C₁₀H₂₃OSi* + H* → C₁₀H₂₄OSi uses up a cell's 2 remaining acidic H, so by itself it can take at most 2 of its 4 molecules, and only thins the layer.", "The layer is crowded, in that its weakest molecule gains 0.5 eV less than a lone one in r²SCAN+rVV10. Any one molecule's loss can relieve that, so a fast loss may only thin the layer."]}}, "loss_by_H₂": {"equation": "C₁₀H₂₃Si* + H₂ → C₁₀H₂₄Si + H*", "doubts": ["Some of these results are doubtful; see the notes after them."], "reaction_energy_with_the_by_product_in_the_gas_eV": {"r²SCAN+rVV10": 1.95, "rev-vdW-DF2": 1.89, "optB88-vdW": 2.49, "HSE06-D3(BJ)": 1.96, "ωB97M-V": 2.16, "spread": "0.60 eV (31%)"}, "vibrations": "calculated", "log10_rate_per_molecule_per_second": {"r²SCAN+rVV10": [-25.6, -20.1, -16.3], "rev-vdW-DF2": [-25.0, -19.5, -15.8], "optB88-vdW": [-25.5, -20.0, -16.2], "HSE06-D3(BJ)": [-25.8, -20.2, -16.4], "ωB97M-V": [-26.9, -21.1, -17.2], "spread": [1.9, 1.6, 1.4]}, "notes_on_the_results": {"doubts": ["On its path the molecule comes near its periodic image, so the values include that contact.", "The layer is crowded, in that its weakest molecule gains 0.5 eV less than a lone one in r²SCAN+rVV10. Any one molecule's loss can relieve that, so a fast loss may only thin the layer."]}}}}, "precursor_on_a_full_layer": {"Mo(110)": {"note": "These take the layer as given, though r²SCAN+rVV10 doesn't show it to stay at 150 or 250 or 350 °C.", "whole_molecule": {"held_by": "no bond or hydrogen bond, going by distances", "shortest_distances_Å": {"its O to an inhibitor's H": 2.51}, "height_of_its_Mo_above_the_undisturbed_layer's_highest_heavy_atom_Å": 0.5, "bader_charge_of_the_bound_molecule_e": -0.12, "binding_energy_eV": {"r²SCAN+rVV10": -0.55, "rev-vdW-DF2": -0.48, "optB88-vdW": -0.77, "spread": "0.29 eV (53%)"}, "vibrations": "estimated", "desorption": {"log10_prefactor_per_second_at_250_C": 16.4, "log10_rate_constant_per_second": {"r²SCAN+rVV10": [11.2, 12.2, 12.9], "rev-vdW-DF2": [12.0, 12.9, "at once"], "optB88-vdW": [8.5, 10.1, 11.1], "spread": [3.5, 2.8, null]}}}}, "SiO₂": {"cell": "1.45 nm², with 233 atoms in the slab and its layer, 1×1 k-points and a cutoff of 540 eV", "not_searched": ["No attack on the inhibitor was searched, since none of the usual sorts suits it and this precursor."], "whole_molecule": {"held_by": "no bond or hydrogen bond, going by distances", "shortest_distances_Å": {"its O to an inhibitor's H": 2.64}, "height_of_its_Mo_above_the_undisturbed_layer's_highest_heavy_atom_Å": -2.3, "bader_charge_of_the_bound_molecule_e": -0.05, "binding_energy_eV": {"r²SCAN+rVV10": -0.76, "rev-vdW-DF2": -0.66, "optB88-vdW": -0.98, "HSE06-D3(BJ)": -0.79, "ωB97M-V": -0.84, "spread": "0.32 eV (42%)"}, "vibrations": "estimated", "desorption": {"log10_prefactor_per_second_at_250_C": 16.4, "log10_rate_constant_per_second": {"r²SCAN+rVV10": [8.7, 10.2, 11.2], "rev-vdW-DF2": [9.9, 11.2, 12.0], "optB88-vdW": [6.1, 8.1, 9.4], "HSE06-D3(BJ)": [8.3, 9.9, 10.9], "ωB97M-V": [7.8, 9.5, 10.6], "spread": [3.8, 3.1, 2.6]}}}, "fastest_reaction_by_r²SCAN+rVV10_at_250_C": {"equation": "Mo(CO)₆ → Mo(CO)₅* + CO", "doubts": ["Its way in between the inhibitors wasn't followed all the way from the gas, and may have a higher point.", "Some of these results are doubtful; see the notes after them."], "sort": "loss of its CO to the gas", "lengths_at_its_top_Å": {"Mo–C, parting": 3.07, "Mo–O, forming": 2.67}, "reaction_energy_with_the_by_product_in_the_gas_eV": {"r²SCAN+rVV10": 2.01, "rev-vdW-DF2": 2.5, "optB88-vdW": 2.09, "HSE06-D3(BJ)": 2.14, "ωB97M-V": 1.72, "spread": "0.78 eV (39%)"}, "desorption_barrier_of_the_by_product_eV": "The products lie under 0.1 eV higher apart than where the path ended, which may be a strained state.", "vibrations": "estimated", "log10_prefactor_per_second_at_250_C": 10.4, "notes_on_the_results": {"doubts": ["Its saddle wasn't followed down to the reactants and the products."]}}}}, "precursor_on_a_layer_with_one_molecule_missing": {"SiO₂": {"cell": "1.45 nm², with 200 atoms in the slab and its layer, 1×1 k-points and a cutoff of 540 eV", "not_searched": ["No attack on the inhibitor was searched, since none of the usual sorts suits it and this precursor."], "whole_molecule": {"held_by": "no bond or hydrogen bond, going by distances", "shortest_distances_Å": {"its O to an inhibitor's H": 2.58}, "height_of_its_Mo_above_the_undisturbed_layer's_highest_heavy_atom_Å": -1.3, "bader_charge_of_the_bound_molecule_e": -0.04, "binding_energy_eV": {"r²SCAN+rVV10": -0.52, "rev-vdW-DF2": -0.47, "optB88-vdW": -0.75, "HSE06-D3(BJ)": -0.55, "ωB97M-V": -0.58, "spread": "0.28 eV (54%)"}, "vibrations": "estimated", "desorption": {"log10_prefactor_per_second_at_250_C": 16.4, "log10_rate_constant_per_second": {"r²SCAN+rVV10": [11.6, 12.5, "at once"], "rev-vdW-DF2": [12.2, 13.0, "at once"], "optB88-vdW": [8.8, 10.3, 11.3], "HSE06-D3(BJ)": [11.2, 12.2, 12.9], "ωB97M-V": [10.9, 12.0, 12.7], "spread": [3.4, 2.7, null]}}}, "fastest_reaction_by_r²SCAN+rVV10_at_250_C": {"equation": "Mo(CO)₆ → Mo(CO)₅* + CO", "sort": "loss of its CO to the gas", "lengths_at_its_top_Å": {"Mo–C, parting": 2.98, "Mo–O, forming": 2.82}, "reaction_energy_with_the_by_product_in_the_gas_eV": {"r²SCAN+rVV10": 0.55, "rev-vdW-DF2": 0.67, "optB88-vdW": 0.41, "HSE06-D3(BJ)": 0.49, "ωB97M-V": 0.4, "spread": "0.27 eV (49%)"}, "desorption_barrier_of_the_by_product_eV": {"r²SCAN+rVV10": 0.16, "rev-vdW-DF2": 0.12, "optB88-vdW": 0.23, "HSE06-D3(BJ)": 0.18, "ωB97M-V": 0.18, "spread": "0.11 eV (69%)"}, "vibrations": "calculated and estimated", "log10_prefactor_per_second_at_250_C": 11.9, "notes_on_the_results": {"doubts": ["The search met a form of the layer that lies 0.50 eV below the one that it was given, and its energies count from that."]}}, "notes_on_the_results": {"doubts": ["The search met a form of the layer that lies 0.50 eV below the one that it was given, and its energies count from that.", "The precursor binds less strongly here than on the full layer. That layer's pose was tried here too, less the missing molecule, and did worse than there."]}}}, "comparison": {"about": "These are calculated steps on ideal slabs, and no forecast of whether or where a film grows, even where the methods agree. A rule that we built on such steps called 22 of 50 published cases of selective deposition rightly (44%), where always saying “no selectivity” gets 25. What follows comes from the same states as the rates above. The precursor's uptake is how often an empty site gains it for at least a second. Where the bound molecule stays that long, every collision is assumed to count, less any that a calculated saddle before that state turns back. Otherwise it's the collisions times the chance of its likeliest reaction that leaves its central atom there. It has a range where a product can fall back or carry that atom off, or where the whole molecule, if it ignored its neighbours, would fill most sites but leaves within a second, as the further step that uses that state up takes a second or no time. Where r²SCAN+rVV10 has a by-product leave within that second, its calculated exit is the further step, and gives no range. By our own criterion the inhibitor stays where a lone molecule takes the layer's form within 100 s at 100 Pa, and then can't return to the gas within a second. A form that loses an H to a metal, or an acidic one to a bare metallic nitride's N or a metal's adsorbed O (whose hop to the metal is assumed), stays instead unless it's over 0.2 eV uphill in free energy, with that H adsorbed or gone as H₂ at 0.1 Pa, and always where we lack the H's energy. The layer is then taken to be complete, unless heat removes one of its molecules, or takes one over the top of a scission on a metal (other than a β hydrogen's), within a second, which may only thin it, and the precursor then has no rate. Nor has it where a form that wouldn't last crosses such a top, or loses one of two fragments other than H, sooner than it returns to the gas. Otherwise, where no form stays the surface is taken to be clean, though a few molecules may still break there, and where only another form does, whose layer wasn't calculated, the precursor has no rate. A layer is full by our own cut-off on what a further molecule gains, and a missing molecule's site is as it was before the inhibitor came. Further bonds, cross-links and reactions of a molecule's leftover ligands are left out, and only a few sorts of loss were searched. A form that has given off a by-product is assumed not to return, though on a hydroxylated oxide it might, by taking a neighbouring OH's proton.", "the_inhibitor's_fate": {"Mo(110)": {"note": "These leave out a possible way of decomposing, which wasn't searched.", "r²SCAN+rVV10": ["thins or decomposes", "thins or decomposes", "thins or decomposes"], "rev-vdW-DF2": ["thins or decomposes", "thins or decomposes", "thins or decomposes"], "optB88-vdW": ["thins or decomposes", "thins or decomposes", "thins or decomposes"]}, "SiO₂": {"r²SCAN+rVV10": ["stays", "stays", "stays"], "rev-vdW-DF2": ["stays", "stays", "stays"], "optB88-vdW": ["stays", "stays", "stays"], "HSE06-D3(BJ)": ["stays", "stays", "stays"], "ωB97M-V": ["stays", "stays", "stays"]}}, "log10_of_the_precursor's_uptake_on_Mo(110)_over_that_on_SiO₂": {"without the inhibitor": {"r²SCAN+rVV10": [9.9, 8.8, 8.1], "rev-vdW-DF2": [11.6, 10.3, 9.3], "optB88-vdW": [7.1, 6.6, 6.2], "spread": [4.5, 3.7, 3.1]}}, "at_250_C": {"the inhibitor": "By r²SCAN+rVV10, on Mo(110) the inhibitor thins or decomposes, and on SiO₂ it stays. On Mo(110) heat breaks up a better-held molecule of the layer in very roughly 10^-5 s (C₁₂H₂₈NSi* → CH₂* + C₁₁H₂₆NSi*, +0.2 eV), though its fragments may rejoin. What that leaves can differ from the calculated gap. On SiO₂ the inhibitor's own barrier is rough, as its top is no saddle. On SiO₂ one more molecule would still lower the free energy, by up to 0.5 eV, so a real layer may be denser, and may block better.", "without the inhibitor": "By r²SCAN+rVV10, on Mo(110) the precursor binds by 5.4 eV and stays, and is assumed to be taken up at every collision, which is an upper limit, as any barrier on its way in is left out. On Mo(110) its bound state already has a bond far longer than in the gas, and so is partly reacted. On SiO₂ the precursor is taken up by reacting (Mo(CO)₆ → Mo(CO)₅* + CO), at about 10^-5 s⁻¹. Its calculated uptake is at least tenfold faster on Mo(110) by all 3 methods."}}, "run_times": {"about": "Measured hours of all the calculations that this pair draws on, most of which other records share. A card is a GPU.", "programs": ["dft", "dft", "PET-MAD-S 1.6.0", "dft-python", "simple-dftd3 1.7"], "r²SCAN+rVV10": {"core_hours": 3760.58}, "rev-vdW-DF2": {"core_hours": 328.79}, "optB88-vdW": {"core_hours": 308.28}, "HSE06-D3(BJ)": {"core_hours": 115.86, "card_hours": 0.04}, "ωB97M-V": {"core_hours": 397.82, "card_hours": 0.09}, "searches, and other runs": {"core_hours": 1245.84, "card_hours": 0.24}}}